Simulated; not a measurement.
{"formula": "Zr3Cu2", "space_group": "P4/mmm", "property": "electric field gradients and quadrupole couplings", "method": {"name": "r²SCAN", "program": "dft", "known_error": "In our tests on 74 crystals, none a known magnet or with a U, 83 quadrupole couplings lay typically 10% from the measured ones, but small ones can be far off, and in four salts with nearly degenerate d orbitals Fe's Mössbauer splittings were mostly 1.6 to 3 times too large."}, "notes": ["The gradients are for atoms at rest. Vzz is the tensor's principal value of largest size. A coupling is the size of eQVzz/h, for the isotope's tabulated quadrupole moment Q (Stone, IAEA, INDC(NDS)-0833, 2021). A site's number counts its element's sites in the structure's order.", "The gradients are those of the magnetic state, whose order, uneven filling of the orbitals or slight distortion can give a site a gradient or an asymmetry that the structure's symmetry forbids. Where it makes a site's atoms differ, the largest is given. An NQR line leaves out the hyperfine field of that order, which would split it.", "The remaining notes are on the crystal's structure and ground state.", "r²SCAN can give a metal moments that are too large, or that the real one lacks, and can choose the wrong order."], "caution": "Some of these results are doubtful; see the notes after them.", "values": {"sites": {"Zr1": {"Vzz_1e21_V_per_m2": 0.86, "asymmetry": 0.0, "isotope": "91Zr", "quadrupole_coupling_size_MHz": 3.67, "highest_NQR_line_MHz": 1.1}, "Zr2": {"Vzz_1e21_V_per_m2": -0.6, "asymmetry": 0.0, "isotope": "91Zr", "quadrupole_coupling_size_MHz": 2.55, "highest_NQR_line_MHz": 0.766}, "Zr3": {"Vzz_1e21_V_per_m2": 0.12, "asymmetry": 0.0, "isotope": "91Zr", "quadrupole_coupling_size_MHz": 0.519, "highest_NQR_line_MHz": 0.156}, "Zr4": {"Vzz_1e21_V_per_m2": 1.33, "asymmetry": 0.0, "isotope": "91Zr", "quadrupole_coupling_size_MHz": 5.65, "highest_NQR_line_MHz": 1.7}, "Cu1": {"Vzz_1e21_V_per_m2": 0.15, "asymmetry": 0.0, "Vzz_axis": "along c", "isotope": "63Cu", "quadrupole_coupling_size_MHz": 0.796, "highest_NQR_line_MHz": 0.398}, "Cu2": {"Vzz_1e21_V_per_m2": -1.07, "asymmetry": 0.0, "Vzz_axis": "along c", "isotope": "63Cu", "quadrupole_coupling_size_MHz": 5.69, "highest_NQR_line_MHz": 2.84}}}, "structure": {"cell": {"a": 3.253, "c": 17.517}, "sites": [["Zr", "1a", 0, 0, 0], ["Zr", "1d", 0.5, 0.5, 0.5], ["Zr", "2g", 0, 0, 0.1861], ["Zr", "2g", 0, 0, 0.375], ["Cu", "2h", 0.5, 0.5, 0.0916], ["Cu", "2h", 0.5, 0.5, 0.2817]], "relaxed_in": "r²SCAN", "starting_structure": "a calculated one from the Alexandria database"}, "ground_state": {"method": "r²SCAN", "program": "dft", "energy_above_hull_meV_per_atom": 49, "magnetic_order": "ferromagnetic", "kind_of_order_is_decided_in_this_method": false}, "notes_on_the_results": {"notes": ["By Löwdin's projections, Cu1's d orbitals hold 9.65 electrons, and dxy + dx²−y² − (dxz + dyz)/2 − dz² is 0.00, with z along the axis of Vzz; Cu2's d orbitals hold 9.66 electrons, and dxy + dx²−y² − (dxz + dyz)/2 − dz² is 0.00, with z along the axis of Vzz. These counts move charge from anions to cations, so they compare only between sites with like neighbours, and to about 0.03 electron. A positive imbalance makes Vzz more positive, but uneven p orbitals, which aren't counted, often outweigh it.", "At Zr1, Zr2, Zr3 and Zr4, a coarser mesh of k-points may change the gradient by up to a quarter, or by 0.04 × 10²¹ V/m² where it is small.", "The remaining notes are on the crystal's structure and ground state.", "The magnetic order is undecided, since the lowest states are too close to rank with confidence."]}, "run_times": {"this_property": ["r²SCAN single point with electric field gradients, 2 runs (10 atoms, spin-polarised): 42 s (1,024 k-points) and 2.6 min (2,166 k-points) on 16 vCPUs (Intel Xeon).", "r²SCAN single point (10 atoms, 484 k-points, spin-polarised): 42 s on 16 vCPUs (Intel Xeon).", "Together these used 64 vCPU-minutes."]}}